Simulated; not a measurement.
{"fragment": "CH3CH(CH2)N", "formula": "C3H6N", "face": "CoSi₂(110)", "about": "Part of a network of reactions for the thermal atomic layer deposition of CoSi2 on itself. The slab was cut from the crystal at rev-vdW-DF2's lattice (a = 5.349 Å), and is 7.6 Å thick, with its lowest 60% of atoms held and Co and Si outermost. In rev-vdW-DF2 its surface energy is 16% above that of the lowest face that was tried, (111), at chemical potentials midway between those of the film's equilibria with its two neighbouring solids. In rev-vdW-DF2's tests of this slab with Cl, CO and an adatom, a finer k-mesh than the energies' moved an energy of adsorption by up to 0.03 eV (1.8%), a wider cell (where the site was the same) by 0.02 eV (1.3%), and more held layers by 0.03 eV (1.8%), where the percentages are of those energies' mean size.", "method": "Plane-wave PAW DFT. rev-vdW-DF2 made the structures and vibrations, from starts that learned potentials proposed, and r²SCAN+rVV10, optB88-vdW and RPBE are single points on those structures. optB88-vdW is close kin to rev-vdW-DF2, so their agreement shows little, and RPBE has no dispersion, so it binds large fragments too weakly. A star marks what is adsorbed. Each fragment is alone in its cell on a clean face, where a film that grows is crowded and rough. Energies are electronic, with no zero-point energy unless they say so. The slab is Co30Si60, with its lowest 54 atoms held, in a cell of 1.21 nm² by 25 Å, with a dipole correction. Its k-mesh is 2×2 shifted for structures and 3×3 shifted for energies, which are extrapolated from a Gaussian smearing of 0.2 eV. Each energy had a search for lower electronic states. rev-vdW-DF2's also tested for a magnet, and the other methods have spin only where it found one. Free molecules and solids were relaxed in rev-vdW-DF2 too, in cells and meshes of their own, and each method has one cutoff for them and the slab. Atoms count as bonded within 1.22 times the sum of their covalent radii plus 0.1 Å, and hollows of different stacking aren't told apart. Wavenumbers are with the slab held still, so by the reduced mass the stretch of a bond to one of its atoms is too low, by up to about half where that atom is much the lighter.", "search": "The learned potential PET-MAD relaxed 112 starts, which were made by docking it at random sites. It then tried 64 changes to the lowest. Another learned potential relaxed 144 more starts. DFT relaxed 5 of the proposed structures.", "known_errors": ["Against 9 binding energies of H, O and small molecules on Ru, Rh and Ir, derived from measurements, the mean absolute error was 0.33 eV (29% of the mean size) in rev-vdW-DF2, 0.49 (43%) in r²SCAN+rVV10, 0.33 (29%) in optB88-vdW and 0.29 (25%) in RPBE. In rev-vdW-DF2, all of them were too strong. RPBE's error is mostly that of NH₃ and two alkanes, which it binds too weakly or not at all. In rev-vdW-DF2, 7 differences between them of over 0.2 eV (0.61 on average) were 25% off, and 100% had the right sign. So rev-vdW-DF2 missed our pass mark (0.2 eV and 25%, with differences under 50% off and 85% right in sign). Trends between faces are barely tested. No measured case had a halogen, a precursor or a large ligand, or was on Mo or a compound.", "A random 75 early fragments were searched again, about three times as hard and from another seed. In rev-vdW-DF2 that found a state over 0.1 eV lower (3% of a mean formation energy) in 6 of them, by at most 0.8 eV. The larger ones among them had had about 50 to 65 starts on PET-MAD, where later ones have 112."], "first_starts_that_became_something_else_on_PET-MAD": {"cyclo[CH(CH3)CH2N]*": 10, "CH3C(CH2)N* + H*": 1}, "formation_energy_eV": {"reaction": "3 CH4(g) + NH3(g) → CH3CH(CH2)N* + 4.5 H2(g)", "rev-vdW-DF2": 1.66, "r²SCAN+rVV10": 1.79, "optB88-vdW": 1.62, "RPBE": 3.17, "range": "1.55 eV, 75% of their mean size (0.17 eV without RPBE)", "signs": "agree"}, "in_rev-vdW-DF2": {"bonded": "C to 1 Co and 1 Si; H to 1 Co; N to 2 Si", "bonds_to_the_slab_Å": {"C1–Si(s)": [1.98], "C1–Co(s)": [2.26], "H2–Co(s)": [1.77], "N10–Si(s)": [1.77, 1.77]}, "own_bonds_Å": {"C1–H2": 1.17, "C1–C4": 1.55, "C4–C6": 1.53, "C4–N10": 1.47}, "bader_charge_e": -2.0, "bader_charges_e": {"C1": -0.64, "C4": 0.37, "C6": 0.03, "N10": -1.79}, "work_function_eV": {"clean": 5.09, "with_it": 4.59}, "d_band_centre_of_the_bonded_atoms_when_clean_eV": -1.17, "largest_move_of_a_slab_atom_Å": 0.15, "wavenumbers_cm-1": "81 185 224 232 267 310 438 526 573 624 732 847 933 982 1038 1072 1105 1179 1258 1295 1354 1432 1438 1456 2292 2881 2926 2936 3005 3021", "poses_and_their_eV_above_it_on_the_structures_mesh": [["C to 1 Co and 1 Si; H to 1 Co; N to 2 Si", 0.0], ["C to 1 Co and 1 Si; H to 1 Co; N to 2 Si", 0.18], ["C to 1 Si; N to 2 Si", 0.27], ["C to 1 Co; N to 2 Si", 0.39], ["C to 1 Si; N to 1 Co and 1 Si", 0.53]], "structure_Å": "C1 0.00 0.00 1.65; H2 -1.15 0.18 1.75; H3 0.10 -0.74 2.47; C4 0.68 1.34 2.06; H5 1.76 1.15 2.16; C6 0.12 1.81 3.41; H7 -0.96 2.00 3.33; H8 0.30 1.06 4.19; H9 0.61 2.75 3.70; N10 0.50 2.38 1.04; Co(s) -1.56 0.18 0.03; Si(s) 0.44 -1.10 0.06; Si(s) -0.86 2.39 -0.09; Si(s) 1.72 3.16 0.02"}, "run_times": ["a search for a fragment's poses with the learned potential PET-MAD (100 atoms): 743 s on 16 vCPUs (Intel Xeon).", "relaxations with a learned potential, and not DFT (100 atoms): 32 s on one shared H100.", "rev-vdW-DF2 relaxation of a slab, 6 runs (90 to 100 atoms): 25 to 666 s each on 16 vCPUs (AMD EPYC, Intel Xeon).", "rev-vdW-DF2 single point on a slab, with a search for lower electronic states, 3 runs (90 to 100 atoms): 59 to 470 s each on 16 vCPUs (AMD EPYC, Intel Xeon).", "r²SCAN+rVV10 single point on a slab, with a search for lower electronic states, 2 runs (90 to 100 atoms): 132 to 177 s each on 16 vCPUs (AMD EPYC).", "optB88-vdW single point on a slab, with a search for lower electronic states, 2 runs (90 to 100 atoms): 60 to 154 s each on 16 vCPUs (AMD EPYC, Intel Xeon).", "RPBE single point on a slab, with a search for lower electronic states, 2 runs (90 to 100 atoms): 38 to 74 s each on 16 vCPUs (AMD EPYC, Intel Xeon).", "rev-vdW-DF2 force constants of an adsorbate by finite differences in the DFT code, 2 runs (100 atoms): 440 to 501 s each on 16 vCPUs (AMD EPYC)."]}